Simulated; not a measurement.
{"formula": "LuBiO3", "space_group": "R-3", "property": "orbital make-up of the electronic states", "method": {"name": "r²SCAN, with Löwdin's projections of the states", "program": "our DFT code", "known_error": "In our tests on 61 crystals, our DFT code and VASP agreed within 0.05 eV on a centre and 1 point on a share nine times in ten, but another choice of orbitals often changes a share by 10 to 60% of itself, and typically moves a centre by 0.1 eV, or by 0.3 for an early metal's d and 0.7 for a metal's p."}, "notes": ["Our DFT code projects the states on free atoms' orbitals, made orthogonal by Löwdin's method, and our own script averages over energy, so counts and shares are approximate.", "A shell's centre is the mean energy of the middle 80% of its filled states, over all its element's atoms, and its marks are the means around their 10% and 90% points. Its count includes its share of the bonds, so a formally empty shell has one too.", "What a shell has below the lowest energy that is counted, as in the 2s bands of N, O and F, is left out, so its count can be short.", "Energies are from the valence-band top, and states are counted down to −12 eV, or −17 for Bi 6s. A shell may have gaps between its marks, so its centre is a mean and needn't be a level. Weight in a distant band can pull a mark far out, and the centre too.", "The shares of the highest filled and the lowest empty state are means over any states that are degenerate with them. Those within 0.3 eV can differ, since a flatter band nearby can outweigh that state.", "The rest of the states lies in shells that aren't named, such as most elements' outer s, or in no orbital, as between the atoms. Most metals' empty p shells aren't projected on, so their neighbours' counts and shares take in part of that weight.", "The d shell of Lu is wide enough to take in part of the neighbours' states, so its weight in the filled states can be too high.", "r²SCAN puts Lu's filled 4f levels too high, so their centre is too shallow, and their share of the highest filled states can be too high.", "These states are calculated without spin–orbit coupling, which would split Bi 6p and Lu 4f.", "The remaining notes are on the crystal's structure and ground state.", "With spin–orbit coupling a gap in r²SCAN is usually too narrow, so it needn't be nearer the real one than the gap without."], "caution": "The crystal's structure or ground state is in some doubt; see the notes after the results.", "values": {"filled_shells": {"Lu 5d": {"electrons_per_atom": 1.2, "centre_eV": -3.11, "lower_mark_eV": -5.8, "upper_mark_eV": -1.3}, "Lu 4f": {"electrons_per_atom": 14.0, "centre_eV": -2.33, "lower_mark_eV": -2.7, "upper_mark_eV": -1.8}, "Bi 6s": {"electrons_per_atom": 1.7, "centre_eV": -8.28, "lower_mark_eV": -9.7, "upper_mark_eV": -0.7}, "Bi 6p": {"electrons_per_atom": 1.4, "centre_eV": -3.82, "lower_mark_eV": -4.9, "upper_mark_eV": -1.7}, "O 2p": {"electrons_per_atom": 5.0, "centre_eV": -2.51, "lower_mark_eV": -4.5, "upper_mark_eV": -0.8}}, "shares_within_0.3_eV_of_the_valence_band_top_percent": {"O 2p": 76, "Bi 6s": 13, "Bi 6p": 4, "Lu 4f": 3, "Lu 5d": 2, "the rest": 2}, "shares_within_0.3_eV_of_the_conduction_band_bottom_percent": {"Bi 6p": 49, "O 2p": 15, "Lu 5d": 9, "Bi 6s": 7, "the rest": 19}, "shares_of_the_highest_filled_state_percent": {"O 2p": 79, "Bi 6s": 11, "Bi 6p": 4, "Lu 4f": 3, "Lu 5d": 2, "the rest": 2}, "shares_of_the_lowest_empty_state_percent": {"Bi 6p": 48, "O 2p": 14, "Lu 5d": 11, "Bi 6s": 8, "the rest": 19}}, "structure": {"cell": {"a": 5.924, "c": 14.685}, "sites": [["Lu", "6c", 0, 0, 0.1412], ["Bi", "6c", 0, 0, 0.359], ["O", "18f", 0.0459, 0.2942, 0.7478]], "relaxed_in": "r²SCAN", "starting_structure": "a calculated one from the Materials Project"}, "ground_state": {"method": "r²SCAN", "program": "our DFT code", "energy_above_hull_meV_per_atom": 69, "magnetic_order": "none"}, "notes_on_the_results": {"notes": ["The remaining notes are on the crystal's structure and ground state.", "Another structure of this formula, one built by analogy in space group C2/c, lies 38 meV per atom below the crystal.", "Without spin–orbit coupling, a wide gap in r²SCAN of an oxide of Bi is typically within about 10% of the measured edge of absorption."]}, "run_times": {"this_property": ["Our DFT code, r²SCAN single point with density of states (10 atoms, 5×5×5 k-mesh, 12×12×12 k-mesh for the density of states): 19 s on 16 vCPUs (AMD EPYC)."]}}